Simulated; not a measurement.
{"formula": "C22H28Cl6O9", "space_group": "R3m", "property": "relaxed structure and formation energy", "method": {"name": "r²SCAN+rVV10", "program": "dft", "known_error": "On molecular and organic crystals with hydrogen in our tests, none with a Hubbard U, it put 14 formation energies 0.1 eV per atom below their measured enthalpies, and made volumes 5% too small, on average. Its competing phases and elements may have used any of our builds. Put on one zero, their energies agreed within 0.13 meV per atom in nine of ten, but about one magnetic run in fifty ended in another state."}, "notes": ["The hull is built from a list of measured and predicted phases of these elements, in the same method. Most of those were relaxed by a learned potential and then loosely by DFT, which in a few left the potential's cell as it was.", "The formation energy leaves out zero-point energy, which matters with so much hydrogen.", "The cohesive energy is relative to free atoms, and not to free molecules.", "An organic compound can lie far above the hull and still keep, since its bonds change only over high barriers.", "The groups are judged by their atoms' distances, and leave out bonds to metals.", "A label such as C1 counts that element's sites, in the structure's order.", "The formation energy is relative to graphite, H₂ molecules, O₂ molecules and Cl₂ molecules.", "Our list of phases has no other structure of this formula, so none was compared.", "In a crystal of molecules, the gap in r²SCAN+rVV10 was typically 35 to 45% narrower than by G₀W₀ in our tests."], "structure": {"cell": {"a": 18.441, "c": 6.704}, "sites": [["C", "3a", 0, 0, 0], ["C", "9b", 0.1532, 0.8468, 0.7772], ["C", "18c", 0.0327, 0.1866, 0.6062], ["C", "18c", 0.0577, 0.2546, 0.7682], ["C", "18c", 0.0758, 0.2237, 0.4103], ["H", "3a", 0, 0, 0.8384], ["H", "9b", 0.1758, 0.8242, 0.6551], ["H", "18c", 0.023, 0.3508, 0.5133], ["H", "18c", 0.0334, 0.2223, 0.9105], ["H", "18c", 0.0527, 0.2494, 0.2987], ["H", "18c", 0.1858, 0.484, 0.2668], ["O", "9b", 0.0687, 0.9313, 0.668], ["O", "18c", 0.0233, 0.3065, 0.7263], ["Cl", "9b", 0.1851, 0.8149, 1.0003], ["Cl", "9b", 0.2807, 0.7193, 0.7523]], "relaxed_in": "r²SCAN+rVV10", "before_relaxation": {"source": "a measured one from the Crystallography Open Database", "space_group": "R3m", "cell": {"a": 18.687, "c": 6.872}, "sites": [["C", "3a", 0, 0, 0], ["C", "9b", 0.1528, 0.8472, 0.7716], ["C", "18c", 0.0346, 0.1885, 0.6046], ["C", "18c", 0.0589, 0.2545, 0.7616], ["C", "18c", 0.077, 0.2248, 0.4144], ["H", "3a", 0, 0, 0.8571], ["H", "9b", 0.1717, 0.8283, 0.6603], ["H", "18c", 0.0277, 0.3573, 0.4657], ["H", "18c", 0.0376, 0.2274, 0.8874], ["H", "18c", 0.0572, 0.2439, 0.3149], ["H", "18c", 0.1782, 0.486, 0.2561], ["O", "9b", 0.0697, 0.9303, 0.6639], ["O", "18c", 0.0253, 0.3062, 0.72], ["Cl", "9b", 0.1836, 0.8164, 0.9898], ["Cl", "9b", 0.2819, 0.7181, 0.7495]]}}, "values": {"formation_energy_eV_per_atom": -0.332, "energy_above_hull_meV_per_atom": 286, "cohesive_energy_eV_per_atom": 4.46, "band_gap_eV": 4.34, "gap_is_direct": false, "least_direct_gap_eV": 4.36, "density_g_per_cm3": 1.64, "volume_Å3_per_atom": 10.12, "magnetic_order": "none", "covalent_groups_of_non_metals_per_formula_unit": {"CHCl3": 1, "C7H9ClO3": 3}, "dimensions_of_bonding": 0, "is_polar": true, "nearest_neighbours_Å": {"H–O": 0.99, "C–H": 1.08, "C–O": 1.42, "C–Cl": 1.78}, "neighbours": {"C1": "1 H at 1.08 Å and 3 Cl at 1.78 Å", "C2": "1 H at 1.09 Å, 2 C at 1.53 Å (C–C–C 114°) and 1 Cl at 1.81 Å", "C3 and C4": "1 H at 1.09 Å, 1 O at 1.42 to 1.43 Å and 2 C at 1.51 to 1.54 Å", "C5": "1 H at 1.08 Å and 2 C at 1.33 and 1.51 Å (C–C–C 107°)", "H1, H2, H4, H5 and H6": "1 C at 1.08 to 1.09 Å", "H3": "1 O at 0.99 Å, facing 1 O at 1.65 Å (O–H···O 174°)", "O1": "2 C at 1.43 Å (103° apart)", "O2": "1 H at 0.99 Å and 1 C at 1.42 Å", "Cl1 and Cl2": "1 C at 1.78 to 1.81 Å"}, "lowest_mixture_of_other_formulas": [{"formula": "(H3O)Cl", "space_group": "R3m", "share_of_atoms": 0.346, "formation_energy_eV_per_atom": -0.969, "structure_is_from": "the Materials Project"}, {"formula": "C", "share_of_atoms": 0.323}, {"formula": "(H3O)Cl·2H2O", "space_group": "Cc", "share_of_atoms": 0.254, "formation_energy_eV_per_atom": -1.036, "structure_is_from": "the Materials Project"}, {"formula": "CH4", "space_group": "I-43m", "share_of_atoms": 0.077, "formation_energy_eV_per_atom": -0.258, "structure_is_from": "the Materials Project"}], "energy_above_that_mixture_meV_per_atom": 286}, "measured": ["Measured at 295 K: a = 18.687 Å and c = 6.872 Å (Tafeenko et al., Acta Crystallographica E, 2009; COD 2222448). The relaxed volume is 5.0% smaller. In the measured cell, the relaxed fractional coordinates put every atom but H within 0.07 Å of its measured place, and every H within 0.33 Å. A measured place of H is often rough, above all where it was found with X-rays, which hardly see H and put it too near the atom that it is bonded to."], "notes_on_the_results": {"notes": ["DFT reaches this structure both by itself and after a learned potential has taken the relaxation's first steps. No distortion of lower symmetry was looked for, except any that an order of spins or orbitals brings, so the crystal may be unstable against one.", "Its volume ends 5% smaller than in the measured structure from which it began. The calculation leaves out thermal and zero-point expansion.", "The strongest bonds, judged by their lengths, form separate C₇H₉O₃Cl and CHCl₃ groups, and the shortest contact between those is H–O at 1.65 Å. That joins two of one kind of part, and not parts of different kinds. Between atoms other than H it is O–O at 2.63 Å.", "No moments survive from a start with parallel spins.", "The band gap is indirect, from Γ to a point near k = (0, 0.92, 0.18). The least direct gap lies at the zone-boundary point k = (0, 1, 0.5). Here k is in the reciprocal axes of the conventional cell."]}, "run_times": {"relaxation_and_ground_state": ["The learned potential PET-MAD, first guess at the structure, which DFT may not use (65 atoms): 20 s on 4 vCPUs (Intel Xeon).", "r²SCAN+rVV10 single point, 2 runs (65 atoms, 16 k-points, spin-polarised): 12 s each on 16 vCPUs (AMD EPYC).", "r²SCAN+rVV10 relaxation, 3 runs (65 atoms): from 12 s (56 k-points, 2 steps) to 41 s (16 k-points, 11 steps) on 16 vCPUs, summing to 86 s.", "r²SCAN+rVV10 single point with band energies, 3 runs (65 atoms, 16 k-points): from 15 s (bands at 29 k-points) to 34 s (bands at 45 k-points) on 16 vCPUs (AMD EPYC), summing to 68 s.", "Together these used 49 vCPU-minutes."]}}